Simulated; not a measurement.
{"material": "Mn₅Ge₃ on GaN(10-10)", "family": "contacts to nitride semiconductors", "design": {"semiconductor": "GaN", "face": "(10-10)", "contact": "Mn5Ge3"}, "method": "Our DFT code. The contact is strained by up to 7% to fit the semiconductor's face, in up to eight orientations. For each, the learned potential PET-MAD searches where the two crystals end and how their outer atoms lie. Cells are ranked by its interface energy plus its energy for straining 1 nm of the contact. The lowest four, of those within 0.4 J/m² of the lowest, are relaxed in r²SCAN with PAW at 480 eV. Each alternates semiconductor and contact, with no vacuum and two interfaces, which are searched separately. Unless the face is polar, its barrier is the mean of the two. The electrostatic potential in the semiconductor's middle places the bulk's HSE06 band edges against r²SCAN's Fermi level, and the result is the mean over the cells. A cell's k-mesh is shifted to leave out the zone's centre and its other high-symmetry points, so that r²SCAN's narrow gap holds the Fermi level back less. VASP supplied the edges' small steps from the k-mesh to the true extrema, and the valence edge's rise by spin–orbit coupling.", "check_against_measurements": {"summary": "This method failed its comparison with measurements on such contacts. Against published electron barriers of 13 contacts on GaN and AlN, it was 1.16 eV off (root mean square), though studies of n-type and p-type layers differ by more than that among themselves. Within one study, the difference between two contacts was 1.00 eV off, which is worse than the 0.42 eV of predicting none. AlGaN₂, BN, most compounds and interface energies are unchecked. That comparison came before the search was made to favour stoichiometric faces, and a rerun of most of its cases was still worse than predicting none. The calculated gaps of GaN and AlN are 3.15 and 5.61 eV, against a measured 3.43 (Liu et al., MRS Proceedings) and 6.02 (Physical Review B 82, 075208, 2010). So these values are this method's, and aren't known to be a real contact's.", "properties": {}}, "no_result": "1 of its 1 cells gave no result, as their electrons didn't reach self-consistency, their distances or energies were impossible, or their runs were lost.", "run_times": ["structure search with the learned potential PET-MAD (206 atoms): 1,304 s on 16 vCPUs (AMD EPYC)."]}